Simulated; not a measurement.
{"formula": "CaTiTeO6", "space_group": "P312", "property": "point defect", "of": {"defect": "F on O's site"}, "method": {"name": "HSE06 supercell at one k-point, with the atoms held where r²SCAN left them after a search in PBEsol, and corrected for its size", "program": "VASP 6.6.1, with our DFT code for the band gap and the permittivities, and pydefect 0.10.1 for the correction"}, "notes": ["Charges from +1 to −1 were calculated, in a supercell of 72 atoms whose images lie 10.0 Å apart. There, at one mean-value k-point, away from Γ, VASP relaxed eleven defect structures with PBEsol, and then, with r²SCAN, the best at each charge that the defect held. A relaxation stops, often at its first step in the second functional, once it is predicted to gain under 4 meV more in the first or 8 meV in the second, and that gain is counted. One that runs out of steps may have up to 50 meV left. The size correction (after Kumagai and Oba) uses a static permittivity of 9.3 to 15.8 by axis.", "VASP then ran HSE06 on four of the defect's structures and on the perfect cell, with the atoms held. Those are the states that were stable in r²SCAN or might become so, and the hybrid hasn't tested any other charge. The valence-band top is the perfect cell's highest level, moved by r²SCAN's step from its k-point to the true top, and the gap of 4.3 eV is HSE06's by our DFT code. These values leave out spin–orbit coupling, which hardly changes the ground state's gap.", "Only the nearest neighbours are listed, so longer bonds may be left out.", "In such a compound of Ti, HSE06's gap may be too wide as well as too narrow, and the levels' depths err with it.", "The remaining notes are on the crystal's structure and ground state.", "In a wide-gap oxide of Ti, V, Nb, Ta, Mo or W, the gap in r²SCAN is typically 0 to 15% below the measured edge of absorption, by our tests."], "caution": "Some of these results are doubtful; see the notes after them.", "structure": {"cell": {"a": 5.16, "c": 5.007}, "sites": [["Ca", "1a", 0, 0, 0], ["Ti", "1d", "1/3", "2/3", 0.5], ["Te", "1f", "2/3", "1/3", 0.5], ["O", "6l", 0.3758, 0.0061, 0.7131]], "relaxed_in": "r²SCAN", "starting_structure": "a calculated one, made by putting other elements into a structure from the Materials Project or the Crystallography Open Database and relaxing it with the learned potential PET-OMat"}, "values": {"host_band_gap_eV": 4.29, "stable_charges": [1, -1], "transition_levels": [{"charges": "+1/-1", "above_valence_band_eV": 3.34, "below_conduction_band_eV": 0.95}]}, "ground_state": {"method": "r²SCAN", "program": "our DFT code", "energy_above_hull_meV_per_atom": 0, "magnetic_order": "none"}, "notes_on_the_results": {"notes": ["As the Fermi level rises through the gap, the defect's charge goes from +1 to −1. (+1/−1) lies 3.34 eV above the valence-band top and 0.95 eV below the conduction-band bottom. It takes more than one electron at once (negative U), and there the charge 0 lies 0.23 eV higher.", "Counting from the valence-band top, the study from r²SCAN's energies, in the same gap, has (+1/0) at 3.20 eV; (0/−1) unsettled at 3.57 eV. That study's energy at a charge of 0 isn't plain r²SCAN's, whose self-interaction tends to spread a carrier. The trapped electron's energy is taken from its orbital, as calculated in the same structure without that carrier. Not all of that study's levels are settled.", "At a charge of +1, it has 1 Te at 2.08 Å, 1 Ti at 2.18 Å, 1 Ca at 2.46 Å and 1 O at 2.50 Å, where O had 1 Te at 1.93 Å, 1 Ti at 1.97 Å, 1 Ca at 2.40 Å and 1 O at 2.51 Å. At a charge of −1, it has 1 Ti at 2.00 Å and 1 Ca at 2.30 Å, where O had 1 Te at 1.93 Å, 1 Ti at 1.97 Å and 1 Ca at 2.40 Å (of which 1 Te is now 2.50 Å away), and lies 0.6 Å off the site.", "With self-interaction taken out, the study in r²SCAN traps an electron 1.09 eV from the conduction-band bottom, at a charge of 0. Methods can differ by half an eV or more on such a carrier, even on one structure."], "on_the_method": {"known_error": "Twenty donors' levels were 0.13 eV from measured ones on average, but the eight deeper than 0.1 eV were 0.3 off and the worst 1.2."}}, "run_times": {"this_property": ["Our DFT code, r²SCAN single point (9 atoms, 96 k-points): 6 s on 4 vCPUs (AMD EPYC).", "Our DFT code, HSE06 single point with band energies (9 atoms, 4×4×4 k-mesh, bands at 2 k-points): 20 s on 16 vCPUs (AMD EPYC).", "Our DFT code, r²SCAN single point with band energies (9 atoms, 6×6×6 k-mesh, bands at 4 k-points): 8 s on 4 vCPUs (AMD EPYC).", "Our DFT code, r²SCAN DFPT Γ-point phonons, permittivity and Born charges with their ground state (9 atoms, 96 k-points, further k-points of its own for the field's response): 18 s on 16 vCPUs (AMD EPYC).", "pydefect, finite-size charge corrections, 19 runs: 2 to 3 s each on 4 vCPUs, summing to 45 s.", "Its runs, timed or not, include those on the perfect crystal, and the semilocal search for the defect's structures."]}}